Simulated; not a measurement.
{"formula": "LaH2", "space_group": "Fm-3m", "property": "relaxed structure and ground state", "method": {"name": "optB86b-vdW", "program": "VASP 6.6.1", "in_general": "The crystal is relaxed with density functional theory in VASP, a plane-wave PAW code, using optB86b-vdW, a nonlocal van der Waals functional, with spin. DFT starts from a learned potential's guess (PET-MAD or PET-OMat) where that lies near the starting structure, and from the starting structure too where the guess goes far. A few collinear magnetic orders are tried wherever a moment survives, and the relaxation keeps the starting symmetry unless such an order lowers it. All this is at 0 K, for perfectly ordered crystals, without zero-point energy, spin–orbit coupling or a Hubbard U. VASP gives the energies, forces and stresses, and our own optimiser moves the atoms and the cell, with the stress corrected for the finite cutoff."}, "values": {"volume_Å3_per_atom": 14.87, "density_g_per_cm3": 5.25, "formation_energy_eV_per_atom": -0.673, "band_gap_eV": 0.0, "magnetic_order": "none"}, "structure": {"cell": {"a": 5.629}, "sites": [["La", "4a", 0, 0, 0], ["H", "8c", 0.25, 0.25, 0.25]], "relaxed_in": "optB86b-vdW", "starting_structure": "a measured one from the Crystallography Open Database", "before_relaxation": {"space_group": "Fm-3m", "cell": {"a": 5.658}, "sites": [["La", "4a", 0, 0, 0], ["H", "8c", 0.25, 0.25, 0.25]]}}, "measured": ["Measured at an unlisted temperature: a = 5.658 Å (Zeitschrift für Physikalische Chemie (Frankfurt Am Main) 114, 45, 1979; COD 1538926). The relaxed volume is 1.5% smaller."], "notes_on_the_results": {"notes": ["Relaxed LaH₂: space group Fm-3m, 3 atoms in the primitive cell, 14.87 Å³ per atom, 5.25 g/cm³", "Neighbours: La has 8 H at 2.44 Å and 12 La at 3.98 Å [LaH₈ cube]. H has 4 La at 2.44 Å.", "Formation energy: −0.673 eV per atom, from double hcp La (space group P6_3/mmc) and H₂ molecules.", "Magnetism: no moments. No lower state came from starting with parallel spins. The first, coarse run had moments, which died in the relaxation.", "Band gap (optB86b-vdW): none, so it is a metal. The density of states at the Fermi level, averaged over about 0.1 eV, is 0.33 per eV per atom."]}, "run_times": {"this_calculation": ["VASP, optB86b-vdW single point, 3 runs (3 atoms, light settings): from 17 s (5×5×5 k-mesh, spin-polarised) to 53 s (8×8×8 k-mesh) on 16 vCPUs, summing to 95 s.", "The learned potential PET-OMat, finite-difference Hessian to precondition DFT's relaxation, 3 runs (3 atoms): 9 to 10 s each on 4 vCPUs (AMD EPYC), summing to 29 s.", "VASP, optB86b-vdW relaxation, 3 runs (3 atoms, 3 steps): from 48 s to 58 s (both of those: 432 k-points, spin-polarised) on 16 vCPUs (AMD EPYC), summing to 2.6 min.", "VASP, optB86b-vdW single point with band energies (3 atoms, 1,024 k-points, bands at 96 k-points): 62 s on 16 vCPUs (Intel Xeon).", "Together these used 86 vCPU-minutes."]}}